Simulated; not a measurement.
{"formula": "Co3Sb5As", "space_group": "P2/m", "property": "electric field gradients and quadrupole couplings", "method": {"name": "r²SCAN", "program": "dft", "known_error": "In our tests on 74 crystals, 83 quadrupole couplings of various elements lay typically 10% from the measured ones, and within 25% four times in five, though small ones can be far off."}, "notes": ["The gradients are for atoms at rest. Vzz is the tensor's principal value of largest size. A coupling is the size of eQVzz/h, for the isotope's tabulated quadrupole moment Q (Stone, IAEA, INDC(NDS)-0833, 2021). A site's number counts its element's sites in the structure's order.", "Spin–orbit coupling is left out, which can move the gradients at and beside Sb. In our tests it moved some heavy elements' by next to nothing, and Bi's in Bi₂Se₃ by over half.", "The remaining notes are on the crystal's structure and ground state.", "r²SCAN puts the magnetic metals Cr, Fe and Co too low in energy beside many of their compounds, so one that has been made can seem unstable, most of all where that element is among its competing phases."], "caution": "Some of these results are doubtful; see the notes after them.", "values": {"sites": {"Co1": {"Vzz_1e21_V_per_m2": -3.91, "asymmetry": 0.49, "isotope": "59Co", "quadrupole_coupling_size_MHz": 39.7, "highest_NQR_line_MHz": 8.31}, "Co2": {"Vzz_1e21_V_per_m2": -2.12, "asymmetry": 0.9, "isotope": "59Co", "quadrupole_coupling_size_MHz": 21.6, "highest_NQR_line_MHz": 4.22}, "Co3": {"Vzz_1e21_V_per_m2": -3.55, "asymmetry": 0.61, "isotope": "59Co", "quadrupole_coupling_size_MHz": 36.1, "highest_NQR_line_MHz": 7.43}, "Co4": {"Vzz_1e21_V_per_m2": 2.35, "asymmetry": 0.95, "isotope": "59Co", "quadrupole_coupling_size_MHz": 23.9, "highest_NQR_line_MHz": 4.62}, "Sb1": {"Vzz_1e21_V_per_m2": -21.6, "asymmetry": 0.34, "isotope": "121Sb", "quadrupole_coupling_size_MHz": 284, "highest_NQR_line_MHz": 83.4}, "Sb2": {"Vzz_1e21_V_per_m2": -20.3, "asymmetry": 0.36, "isotope": "121Sb", "quadrupole_coupling_size_MHz": 266, "highest_NQR_line_MHz": 77.9}, "Sb3": {"Vzz_1e21_V_per_m2": -20.8, "asymmetry": 0.41, "isotope": "121Sb", "quadrupole_coupling_size_MHz": 272, "highest_NQR_line_MHz": 79.3}, "Sb4": {"Vzz_1e21_V_per_m2": -18.8, "asymmetry": 0.16, "isotope": "121Sb", "quadrupole_coupling_size_MHz": 247, "highest_NQR_line_MHz": 73.8}, "Sb5": {"Vzz_1e21_V_per_m2": -21.2, "asymmetry": 0.42, "isotope": "121Sb", "quadrupole_coupling_size_MHz": 278, "highest_NQR_line_MHz": 80.8}, "As": {"Vzz_1e21_V_per_m2": -11.6, "asymmetry": 0.23, "Vzz_axis": "at 49° to its shortest bond (to Co)", "isotope": "75As", "quadrupole_coupling_size_MHz": 87.5, "highest_NQR_line_MHz": 44.1}}}, "structure": {"cell": {"a": 6.304, "b": 3.357, "c": 16.445, "beta": 90.64}, "sites": [["Co", "1a", 0, 0, 0], ["Co", "1h", 0.5, 0.5, 0.5], ["Co", "2m", 0.0101, 0, 0.6756], ["Co", "2n", 0.4874, 0.5, 0.831], ["Sb", "2m", 0.3549, 0, 0.933], ["Sb", "2m", 0.3572, 0, 0.265], ["Sb", "2m", 0.3582, 0, 0.6012], ["Sb", "2n", 0.1362, 0.5, 0.1045], ["Sb", "2n", 0.1386, 0.5, 0.4306], ["As", "2n", 0.1402, 0.5, 0.7669]], "relaxed_in": "r²SCAN", "starting_structure": "a calculated one from the Alexandria database"}, "ground_state": {"method": "r²SCAN", "program": "dft", "energy_above_hull_meV_per_atom": 67, "magnetic_order": "none"}, "notes_on_the_results": {"notes": ["By Löwdin's projections, As's p orbital along the axis of Vzz holds 1.29 electrons, and the two across it 1.12 each on average. These counts move charge from anions to cations, so they compare only between sites with like neighbours, and to about 0.03 electron. In our tests an imbalance of under 0.2 electron followed the gradient poorly.", "At Co1, Co2, Co3, Co4, Sb1, Sb2, Sb3, Sb4 and Sb5, a coarser mesh of k-points may change the gradient by up to a quarter, or by 0.04 × 10²¹ V/m² where it is small.", "Where the asymmetry is near 1, Vzz's sign and axis say little."]}, "run_times": {"this_property": ["r²SCAN single point with electric field gradients, 2 runs (18 atoms): 35 s (520 k-points) and 49 s (256 k-points) on 16 vCPUs.", "r²SCAN single point (18 atoms, 256 k-points): 72 s on 16 vCPUs (Intel Xeon).", "Together these used 42 vCPU-minutes."]}}